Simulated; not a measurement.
{"formula": "C3H11Br3InNSi", "space_group": "P2_1/c", "property": "Bader charges", "method": {"name": "r²SCAN+rVV10, with Bader's analysis of the density", "program": "our DFT code", "known_error": "In our tests on over 100 crystals, our DFT code's and VASP's mean charges of an element differed by 0.01 e in the median, and by about 0.3 e at most, in perchlorates, where our DFT code's match a calculation with all the electrons."}, "notes": ["Sites are numbered by element in the order of the structure's list, and are given only where an element's atoms differ by 0.05 e or more.", "A Bader charge is not an oxidation state: in a salt it's usually smaller, and in an alloy it also counts how the atoms share the space.", "Our own script averages the atoms' charges, and gives any maximum of the density on a bond between two like atoms of a non-metal or metalloid to those atoms.", "The remaining notes are on the crystal's structure and ground state.", "In a crystal of molecules, the gap in r²SCAN+rVV10 was typically 35 to 45% narrower than by G₀W₀ in our tests."], "values": {"mean_charges_e": {"N": -1.53, "H": 0.11, "In": 1.51, "Si": 2.98, "C": -0.84, "Br": -0.55}, "charges_of_unlike_sites_e": {"H1": 0.44, "H2": 0.43, "H3": 0.05, "H4": 0.05, "H5": 0.03, "H6": 0.03, "H7": 0.04, "H8": 0.05, "H9": 0.03, "H10": 0.03, "H11": 0.05}, "mean_basin_volumes_Å3": {"N": 15.5, "H": 6.5, "In": 18.4, "Si": 4.3, "C": 14.7, "Br": 41.4}}, "structure": {"cell": {"a": 9.003, "b": 10.311, "c": 12.691, "beta": 106.68}, "sites": [["N", "4e", 0.1628, 0.244, 0.218], ["H", "4e", 0.0945, 0.2388, 0.138], ["H", "4e", 0.1641, 0.1513, 0.2478], ["H", "4e", 0.2624, 0.0537, 0.5691], ["H", "4e", 0.3046, -0.024, 0.6985], ["H", "4e", 0.3411, 0.1601, 0.0522], ["H", "4e", 0.4087, 0.063, 0.1704], ["H", "4e", 0.4573, 0.1275, 0.9094], ["H", "4e", 0.3979, 0.7134, 0.6303], ["H", "4e", 0.4564, 0.0216, 0.6438], ["H", "4e", 0.4572, 0.2006, 0.4084], ["H", "4e", 0.4639, 0.673, 0.3667], ["In", "4e", 0.023, 0.149, 0.8049], ["Si", "4e", 0.3601, 0.2118, 0.7188], ["C", "4e", 0.3435, 0.0509, 0.6517], ["C", "4e", 0.4171, 0.1592, 0.1364], ["C", "4e", 0.4788, 0.2128, 0.865], ["Br", "4e", 0.0232, 0.6858, 0.0632], ["Br", "4e", 0.165, 0.5476, 0.3969], ["Br", "4e", 0.2268, 0.5807, 0.8316]], "relaxed_in": "r²SCAN+rVV10", "starting_structure": "a calculated one from the Materials Project"}, "ground_state": {"method": "r²SCAN+rVV10", "program": "our DFT code", "energy_above_hull_meV_per_atom": 51, "magnetic_order": "none"}, "run_times": {"this_property": ["Our DFT code, r²SCAN+rVV10 single point with Bader charges (80 atoms, 36 k-points): 63 s on 16 vCPUs (Intel Xeon)."]}}